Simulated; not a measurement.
{"formula": "V2O2F3", "space_group": "Cc", "property": "Bader charges", "method": {"name": "r²SCAN+U (U = 1 eV on V), with Bader's analysis of the density", "program": "our DFT code", "known_error": "In our tests on over 100 crystals, our DFT code's and VASP's mean charges of an element differed by 0.01 e in the median, and by about 0.3 e at most, in perchlorates, where our DFT code's match a calculation with all the electrons."}, "notes": ["Sites are numbered by element in the order of the structure's list, and are given only where an element's atoms differ by 0.05 e or more.", "A Bader charge is not an oxidation state: in a salt it's usually smaller, and in an alloy it also counts how the atoms share the space.", "Our own script averages the atoms' charges, and gives any maximum of the density on a bond between two like atoms of a non-metal or metalloid to those atoms.", "The remaining notes are on the crystal's structure and ground state.", "In our tests on five chlorides and bromides, the gap in r²SCAN with a U was up to 1.5 eV too narrow. We have tested no fluoride, whose gap may be several eV too narrow.", "r²SCAN+U can choose the wrong magnetic order, or give one to a crystal that really has none."], "caution": "The crystal's structure or ground state is in some doubt; see the notes after the results.", "values": {"mean_charges_e": {"V": 2.17, "O": -1.1, "F": -0.71}, "charges_of_unlike_sites_e": {"V1": 2.25, "V2": 2.09, "O1": -1.13, "O2": -1.07}, "mean_basin_volumes_Å3": {"V": 7.4, "O": 12.9, "F": 13.5}}, "structure": {"cell": {"a": 9.677, "b": 5.036, "c": 7.126, "beta": 110.75}, "sites": [["V", "4a", 0, 0.0128, 0], ["V", "4a", 0.0907, 0.4866, 0.2395], ["O", "4a", 0.0036, 0.1676, 0.2675], ["O", "4a", 0.0794, 0.3133, 0.9754], ["F", "4a", 0.1736, 0.1841, 0.656], ["F", "4a", 0.2947, 0.389, 0.3687], ["F", "4a", 0.4174, 0.1865, 0.0814]], "relaxed_in": "r²SCAN+U (U = 1 eV on V)", "starting_structure": "a calculated one from the Alexandria database"}, "ground_state": {"method": "r²SCAN+U", "program": "our DFT code", "energy_above_hull_meV_per_atom": 40, "magnetic_order": "antiferromagnetic"}, "notes_on_the_results": {"notes": ["The remaining notes are on the crystal's structure and ground state.", "Another structure of this formula, one built by analogy with a form of Nb₂O₂F₃, in space group C2/c, lies 29 meV per atom below the crystal."]}, "run_times": {"this_property": ["Our DFT code, r²SCAN+U single point with Bader charges (28 atoms, 120 k-points, spin-polarised): 59 s on 16 vCPUs (AMD EPYC)."]}}